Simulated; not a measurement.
{"formula": "NaSbI4", "space_group": "C2/m", "property": "spin–orbit splittings at the band edges", "method": {"name": "r²SCAN with spin–orbit coupling", "program": "dft", "known_error": "In our tests on 11 semiconductors with no atom heavier than tellurium, r²SCAN's split-off energies were typically 5% under the measured ones (in Carrier and Wei, arXiv:cond-mat/0403409), while its gaps are usually too narrow, and its spin splittings have had only one test against measurement (Sakano et al., arXiv:1205.3005)."}, "notes": ["The bands, and so the gap, were made self-consistent with spin–orbit coupling, with no atom moved.", "The crystal has an inversion, which with time reversal keeps every level twofold, so no band's spins are split.", "Coordinates of k are in the reciprocal axes of the conventional cell.", "The remaining notes are on the crystal's structure and ground state.", "The gap of a halide in r²SCAN+rVV10 is typically 25 to 35% too narrow, by our tests.", "With spin–orbit coupling a gap in r²SCAN+rVV10 is usually too narrow, so it needn't be nearer the real one than the gap without."], "values": {"r²SCAN_gap_without_the_coupling_eV": 1.67, "r²SCAN_gap_with_the_coupling_eV": 1.38, "valence_top_at": "near k = (0.22, 0, −0.07)", "conduction_bottom_at": "zone-boundary point k = (1, 0, 0)", "valence_spin_splitting_meV": 0, "valence_spin_splitting_coefficient_α_eV_Å": 0, "conduction_spin_splitting_meV": 0, "conduction_spin_splitting_coefficient_α_eV_Å": 0}, "structure": {"cell": {"a": 15.806, "b": 4.348, "c": 7.729, "beta": 119.14}, "sites": [["Na", "2a", 0, 0, 0], ["Sb", "2d", 0, 0.5, 0.5], ["I", "4i", 0.1317, 0, 0.7854], ["I", "4i", 0.3751, 0, 0.6929]], "relaxed_in": "r²SCAN+rVV10", "starting_structure": "a calculated one from the Alexandria database"}, "ground_state": {"method": "r²SCAN+rVV10", "program": "dft", "energy_above_hull_meV_per_atom": 24, "magnetic_order": "none"}, "notes_on_the_results": {"notes": ["Without the coupling, neither edge is a threefold level that lies clear of the other bands, so no split-off energy is given."]}, "run_times": {"this_property": ["r²SCAN single point, 2 runs (6 atoms): 6 s (48 k-points) and 12 s (200 k-points) on 4 vCPUs (Intel Xeon 6975P-C).", "r²SCAN single point with band energies, 3 runs (6 atoms, 48 k-points): from 6 s (bands at 15 k-points) to 13 s (bands at 93 k-points) on 4 vCPUs, summing to 28 s.", "r²SCAN single point with band energies (6 atoms, 48 k-points, bands at 60 k-points): 8 s on 16 vCPUs (Intel Xeon).", "r²SCAN+SOC single point with band energies (6 atoms, 48 k-points, with a search for the band edges over many further k-points): 14 s on 16 vCPUs (AMD EPYC).", "Together these used 8.9 vCPU-minutes."]}}